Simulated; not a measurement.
{"formula": "AlZr3N2", "space_group": "P6_3/mmc", "property": "relaxed structure and formation energy", "method": {"name": "r²SCAN", "program": "dft", "known_error": "On compounds other than oxides and halides in our tests, it missed measured formation enthalpies by 0.06 eV per atom and volumes by 1.6% on average. Its competing phases and elements may have used any of our builds. Put on one zero, their energies agreed within 0.13 meV per atom in nine of ten, but about one magnetic run in fifty ended in another state."}, "notes": ["A learned potential took the relaxation's first steps, and DFT finished it. No distortion of lower symmetry was looked for, except any that an order of spins or orbitals brings, so the crystal may be unstable against one.", "The hull is built from a list of measured and predicted phases of these elements, in the same method. Most of those were relaxed by a learned potential and then loosely by DFT, which in a few left the potential's cell as it was.", "In our tests the cohesive energies of 22 transition metals missed by 0.4 eV per atom on average, and a compound carries its elements' errors in proportion.", "The states at the Fermi level are averaged over about 0.1 eV.", "A label such as Zr1 counts that element's sites, in the structure's order.", "The formation energy is relative to fcc Al, ω-Zr (lower in r²SCAN than its usual form) and N₂ molecules.", "Our list of phases has no other structure of this formula, so none was compared."], "values": {"formation_energy_eV_per_atom": -1.444, "energy_above_hull_meV_per_atom": 46, "cohesive_energy_eV_per_atom": 6.48, "band_gap_eV": 0.0, "states_at_fermi_level_per_eV_per_atom": 0.39, "unenhanced_sommerfeld_coefficient_mJ_per_K2_per_mol_of_atoms": 0.91, "density_g_per_cm3": 6.11, "volume_Å3_per_atom": 14.89, "magnetic_order": "none", "dimensions_of_bonding": 3, "is_polar": false, "nearest_neighbours_Å": {"Zr–N": 2.28, "Al–Zr": 2.97}, "neighbours": {"Al": "6 Zr at 2.97 Å and 6 Al at 3.23 Å [anticuboctahedron]", "Zr1": "6 N at 2.28 Å and 12 Zr (6 at 3.23 and 6 at 3.24 Å) [ZrN₆ octahedron]", "Zr2": "3 N at 2.29 Å, 3 Al at 2.97 Å and 9 Zr (6 at 3.23 and 3 at 3.24 Å)", "N": "6 Zr (3 at 2.28 and 3 at 2.29 Å) [NZr₆ octahedron]"}, "lowest_mixture_of_other_formulas": [{"formula": "ZrN", "space_group": "P6_3/mmc", "share_of_atoms": 0.556, "formation_energy_eV_per_atom": -1.953, "structure_is_from": "our own calculations"}, {"formula": "Zr3AlN", "space_group": "Cmcm", "share_of_atoms": 0.278, "formation_energy_eV_per_atom": -1.095, "structure_is_from": "the Materials Project"}, {"formula": "ZrAl2", "space_group": "P6_3/mmc", "share_of_atoms": 0.167, "formation_energy_eV_per_atom": -0.607, "structure_is_from": "the Materials Project"}], "energy_above_that_mixture_meV_per_atom": 46}, "structure": {"cell": {"a": 3.227, "c": 19.819}, "sites": [["Al", "2b", 0, 0, 0.25], ["Zr", "2a", 0, 0, 0], ["Zr", "4f", "1/3", "2/3", 0.1336], ["N", "4f", "1/3", "2/3", 0.566]], "relaxed_in": "r²SCAN", "before_relaxation": {"source": "a calculated one from the Open Quantum Materials Database", "space_group": "P6_3/mmc", "cell": {"a": 3.238, "c": 19.787}, "sites": [["Al", "2b", 0, 0, 0.25], ["Zr", "2a", 0, 0, 0], ["Zr", "4f", "1/3", "2/3", 0.1342], ["N", "4f", "1/3", "2/3", 0.5673]]}}, "notes_on_the_results": {"notes": ["Through its 6 N, Zr1 shares edges with 12 Zr, and corners with 6 Zr (Zr–N–Zr 179°). Through its 3 N, Zr2 shares edges with 3 Zr, and corners with 9 Zr (Zr–N–Zr 89 to 179°). That count leaves out Al.", "The ZrN in the mixture lies 16 meV per atom below a measured form, which is in space group Fm-3m (COD 1538058).", "No lower state came from starting with parallel or opposed spins."]}, "run_times": {"relaxation_and_ground_state": ["The learned potential PET-MAD, first guess at the structure, which DFT may not use (12 atoms): 14 s on 4 vCPUs (Intel Xeon).", "r²SCAN single point, 10 runs (12 atoms): from 6 s (288 k-points, light settings) to 20 s (242 k-points, spin-polarised, light settings) on 4 vCPUs (AMD EPYC), summing to 2.1 min.", "r²SCAN single point, 2 runs (24 atoms, 144 k-points, spin-polarised, light settings): 19 to 20 s each on 16 vCPUs (AMD EPYC).", "r²SCAN relaxation, 2 runs (12 atoms): 5 s (675 k-points, 3 steps) and 9 s (288 k-points, 6 steps) on 16 vCPUs (AMD EPYC).", "r²SCAN single point with band energies (12 atoms, 288 k-points, bands at 138 k-points): 10 s on 16 vCPUs (AMD EPYC).", "Together these used 26 vCPU-minutes."]}}